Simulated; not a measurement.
{"formula": "BaZrO3", "space_group": "Pm-3m", "property": "barrier to an ion's migration", "of": {"ion": "Ba", "charge": 2, "mechanism": "vacancy", "path": "the easiest"}, "method": {"name": "r²SCAN in a supercell, on paths from nudged elastic bands in the learned potential PET-MAD", "program": "The DFT code, with UPET 0.3.1 and ASE 3.30 for the paths", "known_error": "For doubly charged ions in crystals without moments we have compared only four barriers with measurements, which plain r²SCAN missed by 0.1 to 0.3 eV, three of them too low; the highest of those barriers is about 2.7 eV."}, "notes": ["The barrier is the least energy, above the lowest form of one isolated vacancy, at which the hops that were found join into an endless path. The energy to make the vacancy, its binding to other defects, and zero-point motion are left out.", "The supercell has 80 atoms and repeats every 11.9 Å, with the crystal's lattice held. The vacancy is made by removing Ba²⁺, against a uniform background charge, so no polaron goes with it.", "The potential's own values, the neighbours at the saddle and the size corrections come from structures that the learned potential PET-MAD relaxed and DFT didn't. The potential was trained on r²SCAN, and has no notion of charge.", "Each energy has its own size correction, for the strain between the defect and its periodic copies, which the potential finds in a cell of 320 atoms. By a sum over point charges, the charge's interaction with its copies makes the barrier too high by about 0.8 eV divided by the static permittivity, which wasn't calculated.", "Fixed settings of the search for hops, unless a run says otherwise: BFGS relaxes the defect's forms to 0.015 eV/Å or for 150 steps, whichever comes first. A band starts with 5 to 9 images between its ends, and has springs of 1 eV/Å² and the improved tangent. FIRE moves it to 0.3 eV/Å or for 25 steps, and then, with its top image climbing and looser limits for the others, to 0.04 eV/Å or for 80 steps. A band that passes a resting place is split there. A top image that hasn't settled is then moved on its own, by BFGS. A hop is given up if its ends relax to other places, if over 0.12 eV/Å is left on its top image, or if an atom jumps over 2.2 Å between images. In a larger cell BFGS relaxes each form and saddle to 0.01 eV/Å or for 110 steps, with a saddle kept from moving along its band. Any band still running 120 minutes into the search is stopped, and so is any relaxation at 180 minutes.", "Fixed settings of DFT's correction of a hop: it takes up to 10 quasi-Newton steps, which start from the potential's force constants and move no atom over 0.2 Å. They end once the next is predicted to change the energy by under 0.02 eV, or 0.06 after the last that is allowed, and that change is added. A saddle whose first forces reach 0.15 eV/Å (rms) is also tested by a step off it, if any step is left.", "The remaining notes are on the crystal's structure and ground state.", "The gap in r²SCAN is typically 20 to 30% too narrow, by our tests."], "caution": "Some of these results are doubtful; see the notes after them.", "structure": {"cell": {"a": 4.205}, "sites": [["Ba", "1a", 0, 0, 0], ["Zr", "1b", 0.5, 0.5, 0.5], ["O", "3c", 0, 0.5, 0.5]], "relaxed_in": "r²SCAN", "starting_structure": "a measured one from the Crystallography Open Database"}, "values": {"barrier_eV": 4.22, "path_crosses_the_crystal": "in all three directions", "hops_calculated_in_DFT": [{"between": "two Ba sites", "length_Å": 4.21, "direction": "along ⟨100⟩", "saddle_above_the_lowest_form_eV": 4.22}], "neighbours_of_the_moving_ion": {"at_the_limiting_saddle": "4 O at 2.45 Å and 4 Zr at 3.15 Å", "nearest_other_atom_there": "O at 3.69 Å", "nearest_O_there_had_they_not_moved": "2.10 Å", "nearest_O_when_it_is_on_its_lattice_site": "12 at 2.97 Å"}, "size_correction_in_the_barrier_eV": -0.22, "by_the_learned_potential_alone": {"barrier_eV": 4.24, "energies_along_the_limiting_hop_without_size_correction_eV": [0.0, 0.14, 0.65, 2.69, 4.46, 2.66, 0.59, 0.24, 0.0], "limiting_hop_bows_by_Å": 0.3}}, "ground_state": {"method": "r²SCAN", "program": "dft", "energy_above_hull_meV_per_atom": 0, "magnetic_order": "none"}, "notes_on_the_results": {"notes": ["For the saddle, DFT's energy is that of a structure which the potential relaxed and DFT didn't, since DFT's forces on it were already small.", "On the potential's vacancy and saddle, r²SCAN found forces of 0.06 eV/Å (rms). Relaxing the vacancy in r²SCAN moved atoms by up to 0.09 Å. That took 1 step for the vacancy.", "The potential's own barrier is rough, as any over 3 eV is, since a potential learns few cells that are so squeezed.", "In the supercell the potential has 4.46 eV for the saddle that limits its own easiest path, and on the same structures, with no atom moved, a second potential, PET-OMat, has 4.49 eV.", "The search follows a limited number of forms and hops, and can miss a lower path. Of 2 candidate hops, 1 was followed to a saddle."]}, "run_times": {"this_property": ["The learned potential PET-MAD, relaxations and nudged elastic bands for a vacancy's hops (79 atoms, at least 1 path, minima and saddles relaxed again with 319 atoms): 4.7 min on 16 vCPUs (AMD EPYC).", "The learned potential PET-MAD, finite-difference Hessian to precondition DFT's steps, 2 runs (79 atoms): 70 to 72 s each on 4 vCPUs (Intel Xeon).", "r²SCAN single point, 3 runs (79 atoms, 1 k-point, charged cell): 17 to 52 s each on 4 vCPUs, summing to 87 s.", "Together these used 90 vCPU-minutes."]}}